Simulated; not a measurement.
{"material": "amorphous Hf₆₀Al₂₅Sc₁₅ oxynitride with 50% N", "nominal_atomic_percent": {"Al": 10.25, "Hf": 24.59, "N": 29.51, "O": 29.51, "Sc": 6.15}, "how_its_cells_were_made": "The learned potential PET-MAD-S 1.6 cooled 6 melts of about 100 atoms (starting temperature 4200 to 4500 K) at 93 to 290 K/ps, with its pressure corrected to DFT's, to 45% of their starting temperature, and then to 300 K in a few ps. VASP, in r²SCAN+rVV10 without spin, then relaxed each glass's atoms and volume at 0 K. Springs kept the hot anions from pairing. So fast a quench leaves more disorder than a real glass has, and the composition may really crystallise or unmix.", "cell": "Number 3 of 6. One cell's values scatter about the glass's.", "atoms_in_the_cell": {"Al": 10, "Hf": 25, "N": 30, "O": 29, "Sc": 6}, "structure": {"method": "A learned potential's quench, last relaxed in r²SCAN+rVV10 by our DFT code.", "cubic_cell_side_angstrom": 10.847, "positions_angstrom": {"Al": [[2.23, 0.03, 5.87], [0.46, 8.37, 7.23], [0.55, 3.07, 1.33], [3.82, 0.83, 8.46], [8.11, 7.89, 6.98], [7.06, 0.08, 8.29], [3.38, 4.63, 4.91], [4.86, 9.28, 6.69], [3.58, 2.43, 0.95], [4.4, 5.77, 10.19]], "Hf": [[3.05, 5.19, 1.81], [9.99, 8.36, 9.98], [2.87, 6.33, 7.43], [6.49, 8.34, 9.47], [10.38, 5.58, 7.64], [4.45, 7.14, 4.16], [8.1, 3.05, 8.15], [2.92, 8.84, 9.45], [1.77, 2.36, 4.21], [6.76, 6.07, 1.44], [1.57, 3.05, 7.52], [8.98, 0.8, 10.23], [1.23, 8.96, 1.99], [4.59, 10.58, 3.38], [7.99, 3.19, 1.08], [5.09, 2.08, 6.26], [7.54, 10.36, 5.19], [10.33, 9.44, 4.48], [1.1, 6.01, 10.33], [7.79, 9.36, 1.55], [8.25, 6.64, 4.45], [0.86, 5.93, 4.58], [4.39, 8.21, 1.11], [5.08, 3.21, 9.23], [5.84, 2.59, 3.27]], "N": [[4.08, 5.95, 5.93], [7.16, 2.92, 10.01], [3.56, 2.56, 7.75], [0.89, 6.77, 6.43], [4.59, 3.29, 4.76], [5.94, 0.84, 4.65], [3.76, 8.17, 7.68], [1.49, 5.0, 8.49], [1.68, 4.11, 5.4], [4.8, 1.35, 2.01], [2.72, 5.97, 3.68], [5.81, 6.84, 10.68], [0.11, 10.39, 2.8], [4.88, 6.51, 2.28], [1.25, 1.58, 6.04], [9.31, 0.46, 5.23], [2.99, 6.87, 10.77], [10.4, 10.31, 10.34], [0.18, 7.63, 0.73], [8.57, 1.11, 8.1], [4.8, 9.36, 10.14], [6.37, 3.47, 7.21], [7.33, 10.31, 10.01], [8.08, 7.33, 2.49], [4.13, 4.1, 0.12], [5.82, 9.56, 1.87], [0.96, 4.89, 1.18], [6.71, 9.53, 7.14], [0.76, 9.78, 6.16], [8.56, 8.45, 5.27]], "O": [[3.88, 0.01, 6.69], [9.88, 5.51, 3.82], [5.61, 1.07, 8.27], [0.2, 2.51, 3.02], [8.6, 5.05, 0.99], [6.32, 4.12, 1.95], [10.02, 6.17, 9.47], [4.15, 1.51, 10.22], [4.6, 5.25, 8.52], [1.08, 8.01, 8.88], [8.69, 6.1, 6.5], [3.29, 8.76, 2.82], [7.91, 2.5, 3.05], [0.44, 7.77, 3.58], [9.92, 3.68, 7.48], [6.84, 7.03, 7.92], [2.85, 0.48, 4.22], [8.31, 10.08, 3.32], [2.96, 3.34, 2.57], [6.34, 6.29, 4.83], [2.34, 9.75, 0.47], [0.58, 1.74, 8.73], [8.08, 0.69, 1.24], [8.17, 8.02, 10.73], [2.44, 10.66, 8.8], [9.89, 2.45, 0.56], [1.83, 2.04, 0.68], [9.6, 8.38, 7.87], [4.94, 9.01, 4.92]], "Sc": [[9.96, 6.26, 1.88], [5.64, 0.23, 0.24], [5.96, 5.53, 6.8], [9.41, 1.08, 3.09], [1.3, 0.57, 10.29], [10.44, 0.71, 6.95]]}}, "density": {"method": "The volume that VASP's r²SCAN+rVV10 gave after the learned potential's quench.", "known_error": "It was 4% from the measured density (root mean square) in 45 oxide glasses and dense films.", "g_per_cm3": 7.66}, "thermal_conductivity": {"method": "Calculated by the harmonic theory of Allen and Feldman, in r²SCAN+rVV10 without spin, by our plane-wave PAW DFT code. That relaxed the cell's atoms again at its volume, to 0.003 eV/Å, and found its force constants by perturbation theory, at 500 eV and Γ. They were interpolated to 4×4×4 wavevectors, with the long-ranged forces of the Born charges. A mode's diffusivity sums its couplings to the others by the heat flux, and we gave that sum's delta function a Gaussian's standard deviation of 1.2 meV, which is four spacings of the lower half of the modes. The modes have Bose–Einstein statistics, and the structure is frozen at every temperature. Anharmonicity, the long free paths of sound waves, any electrons' heat and a film's interfaces are left out.", "known_error": "It usually reads low, and it failed its check on films. For about 55 bulk oxide glasses at room temperature, it gave a median 0.8 of the measured value, and 0.65 to 1.1 for eight in ten. About a quarter of those were measured as diffusivities, which we multiplied by our own heat capacities. For 19 oxide and nitride films the median was 0.8 too, but that range was 0.5 to 1.6, and it predicted the changes between one laboratory's films no better than assuming none. In–Zn and In–Ga–Zn oxides read 0.45 to 0.75, and no oxide of Hf or Zr could be checked. Other temperatures are nearly unchecked, and the cold values can be much lower still, as Si₃N₄'s was at 100 K.", "at_300_k_w_per_m_k": 0.757, "along_x_y_and_z_at_300_k_w_per_m_k": [0.775, 0.699, 0.796], "by_temperature_w_per_m_k": {"100 K": 0.354, "150 K": 0.494, "200 K": 0.607, "250 K": 0.693, "300 K": 0.757, "400 K": 0.839, "500 K": 0.886, "600 K": 0.915}}, "dielectric_response": {"method": "Perturbation theory in r²SCAN+rVV10 by our DFT code, on a shifted 2×2×2 mesh, with the ions' part from the harmonic modes at Γ. One soft mode can dominate that part in a cell.", "known_error": "These weren't themselves checked against measurements. In 356 oxide cells both constants were a median 2% above those of a method in VASP, whose static constant erred by about 25% against measured oxides. That one was 1.6 to 1.8 times too high for five of nine films with much La or Zr, and only 0.4 to 0.6 of the four highest measured constants, those of Nb₂O₅, SrTa₂O₆, LaLuO₃ and a bismuth borate.", "electronic_dielectric_constant": 5.28, "static_dielectric_constant": 19.9, "mean_born_charges_e": {"Al": 2.82, "Hf": 4.61, "N": -3.06, "O": -2.56, "Sc": 3.77}}, "notes_on_the_results": {"remarks": ["1 of the 6 melts showed Bragg peaks at first, and ended amorphous only when cooled again, faster."]}, "run_times": ["r²SCAN+rVV10 relaxation, perturbation theory with a field and Allen–Feldman sums in our DFT code (100 atoms): 788 s on 16 vCPUs (AMD EPYC)."]}